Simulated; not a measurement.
{"formula": "SrAg2F8", "space_group": "I422", "property": "Pockels effect", "method": {"name": "r²SCAN perturbation theory for χ⁽²⁾, the Raman tensors, the Born charges and the vibrations at Γ, in a clamped cell at 0 K and at low optical frequency", "program": "The DFT code, with our own scripts for combining those by Veithen, Gonze and Ghosez's formula", "known_error": "In our tests on ten bulk crystals with gaps over 1.5 eV in r²SCAN, a main entry was typically 16% from the measured one and 0.6 to 1.3 times it, but three or four times off against films of AlN and GaN, and other entries were rougher."}, "notes": ["r is in Voigt's notation, with x, y and z along a, b and c. Symmetry gives the entries that aren't listed, and all change sign in the inverted crystal.", "Each largest value is over all polarisations of the light and directions of the field. The field's sense, which isn't given, is the one that makes r positive, and its parts' signs follow that.", "A field E changes the refractive index n by −n³rE/2.", "The remaining notes are on the crystal's structure and ground state.", "In our tests on oxides and fluorides of Cu or Ag that is beyond divalent, the gap in r²SCAN was typically 45 to 65% narrower than HSE06's, which may itself be too wide."], "caution": "Some of these results are doubtful; see the notes after them.", "structure": {"cell": {"a": 5.58, "c": 11.258}, "sites": [["Ag", "4d", 0, 0.5, 0.25], ["Sr", "2a", 0, 0, 0], ["F", "16k", 0.1705, 0.3194, 0.8684]], "relaxed_in": "r²SCAN", "starting_structure": "a calculated one, made by putting other elements into a structure from the Materials Project or the Crystallography Open Database and relaxing it with the learned potential PET-OMat"}, "values": {"largest_r_pm_per_V": 0.85, "largest_n3r_pm_per_V": 3.54, "largest_n3r_over_the_permittivity_along_the_field_pm_per_V": 0.73, "of_the_largest_r": {"light_polarised": "at θ = 45° from z, at any φ", "field": "at θ = 90° from z and at the light's φ plus 90°", "electrons_part_pm_per_V": 0.0, "ions_part_pm_per_V": 0.85, "clamped_permittivity_along_the_field": 4.83, "vibrations_that_give_most": [{"frequency_cm-1": 169, "part_pm_per_V": 1.01, "kinetic_energy": "97% on F"}, {"frequency_cm-1": 248, "part_pm_per_V": -0.39, "kinetic_energy": "80% on F and 18% on Ag"}, {"frequency_cm-1": 103, "part_pm_per_V": -0.37, "kinetic_energy": "64% on Ag and 31% on F"}]}, "r_pm_per_V": {"r41": -0.85}, "electrons_parts_pm_per_V": {"r41": 0.0}, "ions_parts_pm_per_V": {"r41": -0.85}, "refractive_indices_for_light_polarised": {"across c": 1.573, "along c": 1.638}}, "ground_state": {"method": "r²SCAN", "program": "dft", "energy_above_hull_meV_per_atom": 0, "magnetic_order": "none"}, "notes_on_the_results": {"notes": ["The electrons' response keeps r²SCAN's own gap, which is about 2.0 eV on its k-mesh, though a mesh can miss the band edges. The cell is clamped, as above its acoustic resonances, so the part that a piezoelectric strain adds is left out.", "An error of 0.06 eV/Å² in the force constants could change the largest r by up to about 0.16 pm/V.", "The product n³r is largest for about the same light and field as r.", "The ratio of n³r to the clamped permittivity along the field is largest for about the same light and field as r."]}, "run_times": {"this_property": ["r²SCAN DFPT Raman tensors and χ⁽²⁾ with their ground state (11 atoms, 4×4×4 k-mesh, 4×4×4 k-mesh for the field's response in a reduced basis): 4.4 min on 16 vCPUs (Intel Xeon).", "r²SCAN DFPT Γ-point phonons, permittivity and Born charges with their ground state (11 atoms, 5×5×5 k-mesh, 6×6×6 k-mesh for the field's response in a reduced basis): 4.6 min on 16 vCPUs (Intel Xeon).", "Together these used 2.4 vCPU-hours."]}}